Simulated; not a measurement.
{"formula": "Bi4GeTe7", "space_group": "P-3m1", "property": "relaxed structure and ground state", "method": {"name": "optB88-vdW", "program": "VASP 6.6.1", "in_general": "The crystal is relaxed with density functional theory in VASP, a plane-wave PAW code, using optB88-vdW, a nonlocal van der Waals functional, with spin. DFT starts from a learned potential's guess (PET-MAD or PET-OMat) where that lies near the starting structure, and from the starting structure too where the guess goes far. A few collinear magnetic orders are tried wherever a moment survives, and the relaxation keeps the starting symmetry unless such an order lowers it. All this is at 0 K, for perfectly ordered crystals, without zero-point energy, spin–orbit coupling or a Hubbard U. VASP gives the energies, forces and stresses, and our own optimiser moves the atoms and the cell, with the stress corrected for the finite cutoff.", "caveats": ["Spin–orbit coupling, which is left out, may narrow or close this gap. In our tests on 266 insulators with bismuth, pooled over methods from PBE and r²SCAN to hybrids and G₀W₀, it took 0.45 eV off the gap in the median, and up to 1.7.", "The real crystal has Ge and Bi partly mixed. This is an ordered model of it."]}, "values": {"volume_Å3_per_atom": 34.25, "density_g_per_cm3": 7.28, "formation_energy_eV_per_atom": -0.204, "band_gap_eV": 0.47, "least_direct_gap_eV": 0.47, "magnetic_order": "none"}, "structure": {"cell": {"a": 4.418, "c": 24.32}, "sites": [["Bi", "2d", "1/3", "2/3", 0.1547], ["Bi", "2d", "1/3", "2/3", 0.4149], ["Ge", "1a", 0, 0, 0], ["Te", "1b", 0, 0, 0.5], ["Te", "2c", 0, 0, 0.2266], ["Te", "2d", "1/3", "2/3", 0.657], ["Te", "2d", "1/3", "2/3", 0.9314]], "relaxed_in": "optB88-vdW", "starting_structure": "a calculated one from the Materials Project", "before_relaxation": {"space_group": "P-3m1", "cell": {"a": 4.383, "c": 24.914}, "sites": [["Bi", "2d", "1/3", "2/3", 0.1505], ["Bi", "2d", "1/3", "2/3", 0.4173], ["Ge", "1a", 0, 0, 0], ["Te", "1b", 0, 0, 0.5], ["Te", "2c", 0, 0, 0.2199], ["Te", "2d", "1/3", "2/3", 0.652], ["Te", "2d", "1/3", "2/3", 0.9335]]}}, "notes_on_the_results": {"notes": ["Relaxed Bi₄GeTe₇: space group P-3m1, 12 atoms in the primitive cell, 34.25 Å³ per atom, 7.28 g/cm³", "Neighbours: Bi1 and Bi2 have 6 Te at 3.09 to 3.30 Å [BiTe₆ octahedron, angles 84 to 92°]. Ge has 6 Te at 3.05 Å [GeTe₆ octahedron]. Te1 has 6 Bi at 3.28 Å. Te2 and Te3 have 3 Bi at 3.09 Å. Te4 has 3 Ge at 3.05 Å and 3 Bi at 3.30 Å.", "The strongest bonds, judged by their lengths, form layers, and the shortest contact between those is Te–Te at 3.81 Å.", "Formation energy: −0.204 eV per atom, from rhombohedral Bi (space group R-3m), Ge (space group Fd-3m) and trigonal Te (space group P3_121).", "Magnetism: no moments survive from a start with parallel spins.", "Band gap (optB88-vdW): 0.47 eV, direct, at A. Spin–orbit coupling, which is left out, may narrow or close this gap. In our tests on 266 insulators with bismuth, pooled over methods from PBE and r²SCAN to hybrids and G₀W₀, it took 0.45 eV off the gap in the median, and up to 1.7."]}, "run_times": {"this_calculation": ["VASP, optB88-vdW single point (12 atoms, 16 k-points, spin-polarised, light settings): 2.0 min on 16 vCPUs (AMD EPYC).", "The learned potential PET-OMat, finite-difference Hessian to precondition DFT's relaxation, 2 runs (12 atoms): 8 s each on 4 vCPUs (AMD EPYC).", "VASP, optB88-vdW relaxation, 2 runs (12 atoms): 4.9 min (98 k-points, 4 steps) and 8.3 min (27 k-points, 5 steps) on 16 vCPUs (AMD EPYC).", "VASP, optB88-vdW single point with band energies (12 atoms, 98 k-points, bands at 41 k-points): 3.3 min on 16 vCPUs (AMD EPYC).", "Together these used 4.9 vCPU-hours."]}}